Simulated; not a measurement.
{"formula": "Ag6Au2Se3S", "space_group": "C2", "property": "effective masses", "method": {"name": "r²SCAN without spin–orbit coupling or phonons, as the bare bands' conductivity masses, averaged over each edge's carriers at 300 K", "program": "The DFT code and BoltzTraP2 26.3.1"}, "notes": ["A carrier's mass is the harmonic mean over directions.", "The distance to the next band is the least at one k-point, among the states within 0.1 eV of the edge.", "The remaining notes are on the crystal's structure and ground state.", "r²SCAN puts Cu's and Ag's filled d levels too high, so such a compound's gap is typically 0.6 to 1.1 eV too narrow, and can close."], "caution": "Some of these results are doubtful; see the notes after them.", "values": {"electron_mass_mₑ": 0.22, "electron_masses_by_direction_mₑ": {"at 12° from a": 0.21, "across that direction": 0.22}, "electron_density_of_states_mass_mₑ": 0.2, "effective_density_of_conduction_states_at_300_K_per_cm3": 2.2e+18, "conduction_bottom_at": "Γ", "distance_to_the_next_conduction_band_eV": 0.47, "hole_mass_mₑ": 0.94, "hole_masses_by_direction_mₑ": {"normal to the ab plane": 0.81, "along b": 0.95, "along a": 1.1}, "hole_density_of_states_mass_mₑ": 1.5, "effective_density_of_valence_states_at_300_K_per_cm3": 4.6e+19, "valence_top_at": "Γ", "distance_to_the_next_valence_band_eV": 0.01}, "structure": {"cell": {"a": 14.075, "b": 9.965, "c": 9.977, "beta": 134.9}, "sites": [["Ag", "2a", 0, 0.0056, 0], ["Ag", "2a", 0, 0.5, 0], ["Ag", "2b", 0, 0.2479, 0.5], ["Ag", "2b", 0, 0.7417, 0.5], ["Ag", "4c", 0.1289, 0.1195, 0.3822], ["Ag", "4c", 0.1297, 0.6216, 0.8708], ["Ag", "4c", 0.2485, 0.3627, 0.3698], ["Ag", "4c", 0.2478, 0.8713, 0.128], ["Au", "4c", 0.1234, 0.745, 0.2478], ["Au", "4c", 0.1263, 0.4953, 0.4998], ["Se", "4c", 0.0184, 0.3521, 0.7859], ["Se", "4c", 0.0187, 0.888, 0.7496], ["Se", "4c", 0.2339, 0.1004, 0.7538], ["S", "4c", 0.2353, 0.13, 0.2258]], "relaxed_in": "r²SCAN", "starting_structure": "a calculated one from the Materials Project"}, "ground_state": {"method": "r²SCAN", "program": "dft", "energy_above_hull_meV_per_atom": 3, "magnetic_order": "none"}, "notes_on_the_results": {"notes": ["The gap of these bands, 0.43 eV, is well under HSE06's with spin–orbit coupling, 0.92, so a light band's mass is probably too light.", "The remaining notes are on the crystal's structure and ground state.", "The ground state's band edges weren't searched for again with spin–orbit coupling, so its gap with that may be too wide."], "on_the_method": {"known_error": "These bands' gap is far from HSE06's, which our tests don't cover, and a light band's mass can then be off by a factor of two or more."}}, "run_times": {"this_property": ["r²SCAN single point with band energies, 6 runs (24 atoms, 60 k-points): from 39 s (bands at 32 k-points) to 3.7 min (bands at 320 k-points) on 16 vCPUs (AMD EPYC), summing to 15 min.", "BoltzTraP2, band interpolation and Boltzmann transport (24 atoms, 6 bands, 756 irreducible k-points): 21 s on 4 vCPUs (AMD EPYC).", "Together these used 4.0 vCPU-hours."]}}